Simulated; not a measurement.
{"formula": "Ba2CdAs2", "space_group": "Cmc2_1", "property": "Raman spectrum", "method": {"name": "harmonic modes at Γ, from force constants by displacements in r²SCAN+rVV10, and Born charges and Raman tensors by perturbation theory in r²SCAN, with Placzek's formula for a powder's areas at 532 nm and 300 K, off resonance", "program": "The DFT code, with our own scripts for the modes, their symmetries and their areas", "known_error": "In our tests on 40 insulators, half of 110 measured Raman lines were met within 1.4%, and nine in ten within 7%; the line of largest area was the one that is measured strongest in 8 of 10 crystals (whose spectra we took from memory), and no efficiency was set against a measured one."}, "notes": ["Strongest means of largest area. Widths aren't calculated, and a narrow line may stand taller.", "Only a few kinds of bond are examined in naming a mode's motion, so it may also stretch others.", "Stability away from Γ wasn't calculated."], "caution": "Some of these results are doubtful; see the notes after them.", "values": {"lines_allowed_by_symmetry": 27, "strongest_line_cm-1": 80, "strongest_line_percent_of_area": 22, "strongest_line_efficiency_1e-9_per_cm_per_sr": 1300, "total_efficiency_1e-9_per_cm_per_sr": 6200, "lines": [{"frequency_cm-1": 58, "symmetry": "B2", "area_percent_of_strongest": 2, "kinetic_energy_and_motion": "Cd 45%, Ba 40%"}, {"frequency_cm-1": 59, "symmetry": "A1", "area_percent_of_strongest": 10, "kinetic_energy_and_motion": "Ba 62%, As 30%"}, {"frequency_cm-1": 59, "symmetry": "A2", "area_percent_of_strongest": 55, "kinetic_energy_and_motion": "Ba 71%, As 18%"}, {"frequency_cm-1": 66, "symmetry": "B1", "area_percent_of_strongest": 2, "kinetic_energy_and_motion": "Ba 92%"}, {"frequency_cm-1": 67, "symmetry": "A1", "area_percent_of_strongest": 9, "kinetic_energy_and_motion": "Cd 70%, Ba 23%"}, {"frequency_cm-1": 71, "symmetry": "A1", "area_percent_of_strongest": 41, "kinetic_energy_and_motion": "Ba 67%, Cd 25%"}, {"frequency_cm-1": 76, "symmetry": "A2", "area_percent_of_strongest": 8, "kinetic_energy_and_motion": "Ba 54%, Cd 36%"}, {"frequency_cm-1": 80, "symmetry": "A1", "area_percent_of_strongest": 100, "kinetic_energy_and_motion": "Ba 77%"}, {"frequency_cm-1": 84, "symmetry": "B2", "area_percent_of_strongest": 1, "kinetic_energy_and_motion": "Ba 54%, Cd 41%"}, {"frequency_cm-1": 90, "symmetry": "A2", "area_percent_of_strongest": "<1", "kinetic_energy_and_motion": "Ba 68%, Cd 23%"}, {"frequency_cm-1": 93, "symmetry": "B1", "area_percent_of_strongest": 3, "kinetic_energy_and_motion": "Cd 49%, As 28%, Ba 23%"}, {"frequency_cm-1": 94, "symmetry": "B2", "area_percent_of_strongest": 9, "kinetic_energy_and_motion": "Ba 45%, Cd 31%, As 24%"}, {"frequency_cm-1": 106, "symmetry": "B2", "area_percent_of_strongest": 4, "kinetic_energy_and_motion": "Ba 77%, As 19%"}, {"frequency_cm-1": 109, "symmetry": "A1", "area_percent_of_strongest": 21, "kinetic_energy_and_motion": "Ba 52%, Cd 28%, As 21%"}, {"frequency_cm-1": 122, "symmetry": "B2", "area_percent_of_strongest": "<1", "kinetic_energy_and_motion": "Ba 74%, As 17%"}, {"frequency_cm-1": 122, "symmetry": "A2", "area_percent_of_strongest": 17, "kinetic_energy_and_motion": "As 96%"}, {"frequency_cm-1": 130, "symmetry": "B1", "area_percent_of_strongest": 12, "kinetic_energy_and_motion": "As 70%, Ba 30%"}, {"frequency_cm-1": 131, "symmetry": "A1", "area_percent_of_strongest": 53, "kinetic_energy_and_motion": "As 71%, Ba 23%"}, {"frequency_cm-1": 134, "symmetry": "B2", "area_percent_of_strongest": 7, "kinetic_energy_and_motion": "As 47%, Cd 39%; stretches Cd–As"}, {"frequency_cm-1": 135, "symmetry": "A1", "area_percent_of_strongest": 29, "kinetic_energy_and_motion": "As 75%, Ba 19%; stretches Cd–As"}, {"frequency_cm-1": 143, "symmetry": "A1", "area_percent_of_strongest": 7, "kinetic_energy_and_motion": "As 81%"}, {"frequency_cm-1": 151, "symmetry": "B2", "area_percent_of_strongest": "<1", "kinetic_energy_and_motion": "As 72%, Ba 21%"}, {"frequency_cm-1": 151, "symmetry": "B2", "area_percent_of_strongest": 2, "kinetic_energy_and_motion": "As 87%"}, {"frequency_cm-1": 155, "symmetry": "B2", "area_percent_of_strongest": 16, "kinetic_energy_and_motion": "As 87%; stretches Cd–As"}, {"frequency_cm-1": 163, "symmetry": "A2", "area_percent_of_strongest": 3, "kinetic_energy_and_motion": "As 68%, Cd 29%; stretches Cd–As"}, {"frequency_cm-1": 163, "symmetry": "B1", "area_percent_of_strongest": 5, "kinetic_energy_and_motion": "As 68%, Cd 28%; stretches Cd–As"}, {"frequency_cm-1": 165, "symmetry": "A1", "area_percent_of_strongest": 44, "kinetic_energy_and_motion": "As 72%, Cd 15%"}], "optical_modes_by_where_symmetry_allows_them": {"Raman": "5A2", "Raman and infrared": "9A1 + 4B1 + 9B2"}, "mean_electronic_permittivity": 9.44}, "structure": {"cell": {"a": 4.596, "b": 17.388, "c": 8.071}, "sites": [["Ba", "4a", 0, 0.0388, 0], ["Ba", "4a", 0, 0.204, 0.335], ["Cd", "4a", 0, 0.406, 0.1481], ["As", "4a", 0, 0.1715, 0.7277], ["As", "4a", 0, 0.4403, 0.8001]], "relaxed_in": "r²SCAN+rVV10", "starting_structure": "a measured one from the Crystallography Open Database"}, "ground_state": {"method": "r²SCAN+rVV10", "program": "dft", "energy_above_hull_meV_per_atom": 0, "magnetic_order": "none"}, "notes_on_the_results": {"notes": ["In the vibration at 80 cm⁻¹, with the largest move of an atom taken as 0.1 Å, the first-order changes of length include −0.07 to +0.08 Å for Cd–As (2.74 to 2.94 Å long, and changing most at 2.94) and −0.03 to +0.08 Å for Ba–As (3.19 to 3.41 Å long, and changing most at 3.22).", "For the three strongest lines, the sites with at least 15% of the kinetic energy are: Ba1 (43%) and Ba2 (35%) in the A1 line at 80 cm⁻¹; Ba2 (71%) and As1 (16%) in the A2 line at 59 cm⁻¹; As2 (70%) and Ba1 (20%) in the A1 line at 131 cm⁻¹. An element's sites are numbered in the structure's order.", "With a least direct gap of only 0.78 eV in r²SCAN+rVV10, the Raman strengths are rough, and in our test a gap of 1.2 eV gave ZnO the wrong strongest line. They grow fast as a gap narrows, so any error in the gap shows in them, and a laser of 2.33 eV that is near the real gap, or above it, gives other strengths, by resonance.", "Polar modes are given at their transverse frequencies, with only the Raman area that is scattered within about 15 cm⁻¹ of those. Their longitudinal and oblique waves scatter at other frequencies, up to 191 cm⁻¹, and are left out of the lines, the total and the shares.", "The remaining notes are on the crystal's structure and ground state.", "Learned potentials relaxed some other structures of this formula and put them higher, and DFT didn't calculate them, so one may still be lower.", "At its size, the gap in r²SCAN+rVV10 is typically 20 to 40% too narrow, by our tests, and can be under half the real one."]}, "run_times": {"this_property": ["r²SCAN+rVV10 finite-difference Γ-point phonons with their ground state (10 atoms, 144 k-points): 2.1 min on 16 vCPUs (AMD EPYC).", "r²SCAN DFPT permittivity and Born charges with their ground state (10 atoms, 144 k-points, 864-point k-mesh for the density and further k-points of its own for the field's response): 1.8 min on 16 vCPUs (AMD EPYC).", "r²SCAN DFPT Raman tensors and χ⁽²⁾ with their ground state (10 atoms, 75 k-points, 1,352-point k-mesh for the density and further k-points of its own for the field's response): 29 min on 16 vCPUs (Intel Xeon).", "Together these used 8.8 vCPU-hours."]}}